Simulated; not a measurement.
{"formula": "Y4NSeS2", "space_group": "P2/m", "property": "relaxed structure and formation energy", "method": {"name": "r²SCAN", "program": "dft", "known_error": "On compounds other than oxides and halides in our tests, it missed measured formation enthalpies by 0.06 eV per atom and volumes by 1.6% on average. Its competing phases and elements may have used any of our builds. Put on one zero, their energies agreed within 0.13 meV per atom in nine of ten, but about one magnetic run in fifty ended in another state."}, "notes": ["A learned potential took the relaxation's first steps, and DFT finished it. No distortion of lower symmetry was looked for, except any that an order of spins or orbitals brings, so the crystal may be unstable against one.", "The hull is built from a list of measured and predicted phases of these elements, in the same method. Most of those were relaxed by a learned potential and then loosely by DFT, which in a few left the potential's cell as it was.", "In our tests the cohesive energies of 22 transition metals missed by 0.4 eV per atom on average, and a compound carries its elements' errors in proportion.", "The states at the Fermi level are averaged over about 0.1 eV.", "A label such as Y1 counts that element's sites, in the structure's order.", "Our list of phases has no other structure of this formula, so none was compared."], "values": {"formation_energy_eV_per_atom": -2.051, "energy_above_hull_meV_per_atom": 82, "cohesive_energy_eV_per_atom": 5.76, "band_gap_eV": 0.0, "states_at_fermi_level_per_eV_per_atom": 0.36, "unenhanced_sommerfeld_coefficient_mJ_per_K2_per_mol_of_atoms": 0.84, "density_g_per_cm3": 5.24, "volume_Å3_per_atom": 20.3, "magnetic_order": "none", "dimensions_of_bonding": 3, "is_polar": false, "nearest_neighbours_Å": {"Y–N": 2.47, "Y–S": 2.67, "Y–Se": 2.81}, "neighbours": {"Y1": "1 N at 2.47 Å, 3 S (2 at 2.67 and 1 at 3.00 Å), 2 Se at 2.81 Å and 4 Y (2 at 3.49 and 2 at 3.59 Å) [YNS₃Se₂ octahedron, uneven bonds, angles 82 to 96°]", "Y2": "2 N at 2.54 Å, 3 S (1 at 2.69 and 2 at 2.93 Å), 1 Se at 2.81 Å and 5 Y (1 at 3.37, 2 at 3.49 and 2 at 3.59 Å) [YN₂S₃Se octahedron, angles 81 to 97°]", "N": "6 Y (2 at 2.47 and 4 at 2.54 Å)", "Se": "6 Y at 2.81 Å", "S1": "6 Y (4 at 2.67 and 2 at 2.69 Å)", "S2": "6 Y (4 at 2.93 and 2 at 3.00 Å)"}, "lowest_mixture_of_other_formulas": [{"formula": "Y3N2S", "space_group": "P-3m1", "share_of_atoms": 0.375, "formation_energy_eV_per_atom": -2.062, "structure_is_from": "OQMD"}, {"formula": "Y2SeS", "space_group": "R-3m", "share_of_atoms": 0.375, "formation_energy_eV_per_atom": -2.153, "structure_is_from": "Alexandria"}, {"formula": "Y4SeS3", "space_group": "P6_3/mmc", "share_of_atoms": 0.25, "formation_energy_eV_per_atom": -2.21, "structure_is_from": "Alexandria"}], "energy_above_that_mixture_meV_per_atom": 82}, "structure": {"cell": {"a": 6.632, "b": 3.8, "c": 6.81, "beta": 108.86}, "sites": [["Y", "2m", 0.2378, 0, 0.786], ["Y", "2n", 0.2203, 0.5, 0.2106], ["N", "1a", 0, 0, 0], ["Se", "1f", 0, 0.5, 0.5], ["S", "1e", 0.5, 0.5, 0], ["S", "1g", 0.5, 0, 0.5]], "relaxed_in": "r²SCAN", "before_relaxation": {"source": "a calculated one from the Alexandria database", "space_group": "P2/m", "cell": {"a": 6.651, "b": 3.808, "c": 6.85, "beta": 108.84}, "sites": [["Y", "2m", 0.2382, 0, 0.7868], ["Y", "2n", 0.221, 0.5, 0.2113], ["N", "1a", 0, 0, 0], ["Se", "1f", 0, 0.5, 0.5], ["S", "1e", 0.5, 0.5, 0], ["S", "1g", 0.5, 0, 0.5]]}}, "notes_on_the_results": {"notes": ["Through its 1 N, 2 Se and 3 S, Y1 shares edges with 12 Y, and corners with 6 Y (Y–N/S/Se–Y 180°). Through its 2 N, 1 Se and 3 S, Y2 shares edges with 12 Y, and corners with 6 Y (Y–N/S/Se–Y 180°).", "The formation energy is relative to hcp Y (ferromagnetic in r²SCAN, unlike the real metal; the moments lower that metal by about 40 meV per Y atom), N₂ molecules, trigonal Se and orthorhombic S₈.", "No lower state came from starting with parallel spins."]}, "run_times": {"relaxation_and_ground_state": ["The learned potential PET-MAD, first guess at the structure, which DFT may not use (8 atoms): 13 s on 4 vCPUs (AMD EPYC).", "r²SCAN single point, 4 runs (8 atoms): from 10 s (200 k-points, light settings) to 18 s (200 k-points, spin-polarised, light settings) on 4 vCPUs (AMD EPYC), summing to 56 s.", "r²SCAN single point (8 atoms, 560 k-points): 9 s on 16 vCPUs (AMD EPYC).", "r²SCAN relaxation (8 atoms, 240 k-points, 5 steps): 11 s on 16 vCPUs (AMD EPYC).", "r²SCAN single point with band energies (8 atoms, 250 k-points, bands at 384 k-points): 11 s on 16 vCPUs (AMD EPYC).", "Together these used 13 vCPU-minutes."]}}